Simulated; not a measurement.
{"formula": "YCo2AsN", "space_group": "Cmcm", "property": "Bader charges", "method": {"name": "r²SCAN, with Bader's analysis of the density", "program": "our DFT code", "known_error": "In our tests on over 100 crystals, our DFT code's and VASP's mean charges of an element differed by 0.01 e in the median, and by about 0.3 e at most, in perchlorates, where our DFT code's match a calculation with all the electrons."}, "notes": ["A Bader charge is not an oxidation state: in a salt it's usually smaller, and in an alloy it also counts how the atoms share the space.", "Our own script averages the atoms' charges, and gives any maximum of the density on a bond between two like atoms of a non-metal or metalloid to those atoms.", "Electrons between the atoms, as in an electride, count as an atom's unless the density has a maximum there.", "The remaining notes are on the crystal's structure and ground state.", "r²SCAN can give a metal moments that are too large, or that the real one lacks, and can choose the wrong order.", "r²SCAN puts the magnetic metals Cr, Fe and Co too low in energy beside many of their compounds, so this crystal's energy above the hull may be too high."], "structure": {"cell": {"a": 3.537, "b": 11.062, "c": 6.804}, "sites": [["Y", "4c", 0, 0.4643, 0.25], ["Co", "8f", 0, 0.1633, 0.0503], ["As", "4c", 0, 0.735, 0.25], ["N", "4a", 0, 0, 0]], "relaxed_in": "r²SCAN", "starting_structure": "a guess, made by putting other elements into another crystal's structure, and relaxing or resizing it with learned potentials"}, "values": {"mean_charges_e": {"Y": 1.88, "Co": 0.23, "As": -0.72, "N": -1.61}, "mean_basin_volumes_Å3": {"Y": 13.4, "Co": 11.6, "As": 17.7, "N": 12.3}}, "ground_state": {"method": "r²SCAN", "program": "our DFT code", "energy_above_hull_meV_per_atom": 83, "magnetic_order": "antiferromagnetic"}, "run_times": {"this_property": ["Our DFT code, r²SCAN single point with Bader charges (10 atoms, 750 k-points, spin-polarised): 94 s on 16 vCPUs (AMD EPYC)."]}}